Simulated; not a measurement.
{"fragment": "CH3C(O)2CHC(CH3)O", "formula": "C5H7O3", "face": "Ni(111)", "about": "Part of a network of reactions for the thermal atomic layer deposition of Ni on itself. The slab was cut from the crystal at rev-vdW-DF2's lattice (a = 3.497 Å), and is 6.1 Å thick, with its lowest 50% of atoms held. It's a magnet in rev-vdW-DF2, with up to 0.7 μB on an atom, and the learned potentials that proposed its structures take no spin. In rev-vdW-DF2's tests of this slab with Cl, CO and an adatom, a finer k-mesh than the energies' moved an energy of adsorption by up to 0.01 eV (0.8%), a wider cell (where the site was the same) by 0.007 eV (0.4%), and more held layers by 0.01 eV (0.6%), where the percentages are of those energies' mean size. r²SCAN+rVV10 makes the clean slab a stronger magnet than rev-vdW-DF2 does (0.81 μB an atom against 0.65), and can stand apart on it: counted from CH₄ and H₂, it puts a C atom 0.48 eV higher, against at most 0.13 on the pure metals without spin.", "method": "Plane-wave PAW DFT. rev-vdW-DF2 made the structures and vibrations, from starts that learned potentials proposed, and r²SCAN+rVV10, optB88-vdW and RPBE are single points on those structures. optB88-vdW is close kin to rev-vdW-DF2, so their agreement shows little, and RPBE has no dispersion, so it binds large fragments too weakly. A star marks what is adsorbed. Each fragment is alone in its cell on a clean face, where a film that grows is crowded and rough. Energies are electronic, with no zero-point energy unless they say so. The slab is Ni64, with its lowest 32 atoms held, in a cell of 0.85 nm² by 22.5 Å, with a dipole correction. Its k-mesh is 2×2 shifted for structures and 3×3 shifted for energies, which are extrapolated from a Gaussian smearing of 0.2 eV. Each energy had a search for lower electronic states. rev-vdW-DF2's also tested for a magnet, and the other methods have spin only where it found one. Free molecules and solids were relaxed in rev-vdW-DF2 too, in cells and meshes of their own, and each method has one cutoff for them and the slab. Atoms count as bonded within 1.22 times the sum of their covalent radii plus 0.1 Å, and hollows of different stacking aren't told apart. Wavenumbers are with the slab held still, so by the reduced mass the stretch of a bond to one of its atoms is too low, by up to about half where that atom is much the lighter.", "search": "The learned potential PET-MAD relaxed 112 starts, which were made by docking it at random sites. It then tried 96 changes to the lowest. Another learned potential relaxed 144 more starts. DFT relaxed 5 of the proposed structures.", "known_errors": ["Against 9 binding energies of H, O and small molecules on Ru, Rh and Ir, derived from measurements, the mean absolute error was 0.33 eV (29% of the mean size) in rev-vdW-DF2, 0.49 (43%) in r²SCAN+rVV10, 0.33 (29%) in optB88-vdW and 0.29 (25%) in RPBE. In rev-vdW-DF2, all of them were too strong. RPBE's error is mostly that of NH₃ and two alkanes, which it binds too weakly or not at all. In rev-vdW-DF2, 7 differences between them of over 0.2 eV (0.61 on average) were 25% off, and 100% had the right sign. So rev-vdW-DF2 missed our pass mark (0.2 eV and 25%, with differences under 50% off and 85% right in sign). Trends between faces are barely tested. No measured case had a halogen, a precursor or a large ligand, or was on Mo or a compound.", "A random 75 early fragments were searched again, about three times as hard and from another seed. In rev-vdW-DF2 that found a state over 0.1 eV lower (3% of a mean formation energy) in 6 of them, by at most 0.8 eV. The larger ones among them had had about 50 to 65 starts on PET-MAD, where later ones have 112."], "first_starts_that_became_something_else_on_PET-MAD": {"acac* + O*": 40, "CH3C(CH)O* + CH3C(O)O*": 3, "CH3C(O)CHOC(CH3)O*": 3, "cyclo[C(CH3)(O)CH(C(CH3)(O))O]*": 2, "others": 2}, "formation_energy_eV": {"reaction": "5 CH4(g) + 3 H2O(g) → CH3C(O)2CHC(CH3)O* + 9.5 H2(g)", "rev-vdW-DF2": 5.23, "r²SCAN+rVV10": 5.01, "optB88-vdW": 5.04, "RPBE": 8.24, "range": "3.23 eV, 55% of their mean size (0.22 eV without RPBE)", "signs": "agree"}, "in_rev-vdW-DF2": {"bonded": "C to 1 Ni (×3); O to 2 Ni (×3)", "bonds_to_the_slab_Å": {"C5–Ni(s)": [2.04], "O6–Ni(s)": [1.97, 2.06], "C7–Ni(s)": [2.13], "C9–Ni(s)": [2.35], "O14–Ni(s)": [1.98, 1.99], "O15–Ni(s)": [1.92, 2.03]}, "own_bonds_Å": {"C1–C5": 1.5, "C5–O6": 1.35, "C5–C7": 1.44, "C7–C9": 1.56, "C9–C10": 1.52, "C9–O14": 1.47, "C9–O15": 1.41}, "bader_charge_e": -1.57, "bader_charges_e": {"C1": 0.03, "C5": 0.51, "O6": -1.03, "C7": -0.17, "C9": 0.9, "C10": 0.04, "O14": -0.98, "O15": -1.01}, "work_function_eV": {"clean": 5.33, "with_it": 4.42}, "d_band_centre_of_the_bonded_atoms_when_clean_eV": -1.46, "moment_of_the_cell_μB": {"clean": 41.45, "with_it": 41.92}, "largest_move_of_a_slab_atom_Å": 0.23, "wavenumbers_cm-1": "96 121 124 157 193 206 207 227 272 276 329 370 381 427 478 517 523 558 610 693 777 850 886 917 976 989 1031 1056 1105 1155 1242 1337 1340 1347 1405 1418 1423 1427 2909 2954 2968 3000 3025 3032 3037", "poses_and_their_eV_above_it_on_the_structures_mesh": [["C to 1 Ni (×3); O to 2 Ni (×3)", 0.0], ["O to 3 Ni; O to 2 Ni (×2)", 0.12], ["C to 1 Ni (×2); O to 1 Ni; O to 2 Ni (×2)", 0.14]], "structure_Å": "C1 0.00 0.00 2.95; H2 -0.79 0.68 2.59; H3 0.95 0.55 3.01; H4 -0.28 -0.35 3.96; C5 0.12 -1.20 2.04; O6 -1.04 -1.79 1.70; C7 1.38 -1.90 1.91; H8 2.22 -1.37 2.37; C9 1.54 -3.44 2.13; C10 1.67 -3.78 3.61; H11 2.53 -3.26 4.04; H12 1.82 -4.86 3.70; H13 0.75 -3.49 4.14; O14 2.79 -3.82 1.46; O15 0.45 -4.15 1.59; Ni(s) 0.76 -0.91 0.13; Ni(s) -0.64 -3.14 0.20; Ni(s) -1.81 -0.93 0.09; Ni(s) 1.97 -3.00 -0.14; Ni(s) 3.12 -5.23 0.10; Ni(s) 0.65 -5.27 0.04"}, "doubts": ["Some of these results are doubtful; see the notes after them."], "notes_on_the_results": {"doubts": ["In DFT 1 of its 5 starts didn't stay whole, and the lowest of those became acac* + O*, so this minimum may be a high and short-lived one, whose energy is no guide to how strongly the face binds it."]}, "run_times": ["a search for a fragment's poses with the learned potential PET-MAD (79 atoms): 722 s on 16 vCPUs (AMD EPYC).", "relaxations with a learned potential, and not DFT (79 atoms): 27 s on one shared H100.", "rev-vdW-DF2 relaxation of a slab, 6 runs (64 to 79 atoms): 78 to 544 s each on 16 vCPUs (AMD EPYC, Intel Xeon).", "rev-vdW-DF2 single point on a slab, with a search for lower electronic states, 3 runs (64 to 79 atoms): 144 to 168 s each on 16 vCPUs (AMD EPYC, Intel Xeon).", "r²SCAN+rVV10 single point on a slab, with a search for lower electronic states, 2 runs (64 to 79 atoms): 550 to 827 s each on 16 vCPUs (Intel Xeon).", "optB88-vdW single point on a slab, with a search for lower electronic states, 2 runs (64 to 79 atoms): 158 to 511 s each on 16 vCPUs (AMD EPYC, Intel Xeon).", "RPBE single point on a slab, with a search for lower electronic states, 2 runs (64 to 79 atoms): 116 to 316 s each on 16 vCPUs (AMD EPYC, Intel Xeon).", "rev-vdW-DF2 force constants of an adsorbate by finite differences in the DFT code, 3 runs (79 atoms): 552 to 1,649 s each on 16 vCPUs (AMD EPYC, Intel Xeon)."]}